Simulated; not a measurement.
{"material": "Ni₃Sn₂ with Au on 2 of 12 Ni sites", "family": "alloyed compounds of solder joints and wire bonds", "design": {"compound": "Ni3Sn2", "pad_additive": "Au", "pad_percent": 20, "solder_additive": "none", "solder_percent": 30}, "formula": "Ni5AuSn4", "started_from": "a structure of the plain compound from a list of calculated crystals, which a learned potential may have relaxed", "space_group_of_that_start": "Pnma", "method": "r²SCAN, at 0 K, with the cell and atoms relaxed and without spin–orbit coupling", "check_against_measurements": {"summary": "For plain compounds the change of volume passed its check against diffraction, where differences between two missed by 1.6 percentage points (root mean square, 106 crystals), or 2.1 for those of Fe and Co (19). So did an additive's effect on it in alloys without Fe or Co, missing by 0.8 in 10 series. The heat was compared with calorimetry on 52 crystals, and on 11 additions, whose effects it missed by 3.7 kJ for each mole of atoms, against a bar of 2.5, and the energy above rivals is unchecked.", "properties": {"change of volume": {"bar": "missed, with an error in an additive's effect of 1.01 percentage points in alloys with Fe or Co, the only ones that missed, against a bar of 1 and 1.7 for predicting no change", "least_change_taken_as_resolved": "2.2 percentage points"}, "heat of reaction": {"bar": "missed, with an error in a change of 11 kJ for each mole of atoms, against a bar of 8 and 27 for predicting no change", "least_change_taken_as_resolved": "11.1 kJ/mol of atoms"}}}, "warnings": "The compound is in the lowest of the ordered structures that were tried, which isn't always the one that is known, and it may form only when hot or under pressure. Most measured compounds of Cu, Ni, Fe and Co give out more heat than is calculated, so a positive heat needn't mean that one doesn't form. The rivals are the elements and a list of binary compounds, calculated in the same way, with no solid solutions or ternary compounds. Phonons aren't tested.", "volume_change_on_forming_from_the_solid_elements_percent": -12.37, "heat_of_formation_kJ_per_mole_of_atoms": -21.52, "energy_above_its_rivals_kJ_per_mole_of_atoms": 2.33, "rivals_lowest_mixture_by_shares_of_the_atoms": {"Au": 0.033, "AuSn": 0.133, "Ni3Sn2": 0.833}, "largest_move_of_an_atom_on_relaxing_angstrom": 0.31, "largest_strain_of_the_cells_shape_percent": 0.5, "passes_the_test_of_stability": true, "test_of_stability": "On relaxing, no atom moves by over 0.6 Å and the cell's shape strains by at most 12%. The crystal also lies at most 5 kJ for each mole of atoms above its rivals, or, if the compound without additives already lies above its own rivals, at most 5 kJ more than that.", "volume_cubic_angstrom_per_atom": 15.807, "density_g_per_cm3": 10.14, "structure_before_relaxing": {"cell_angstrom": [[5.2724, 0.0, 0.0], [0.0, 7.2453, 0.0], [0.0, 0.0, 8.2859]], "symbols": ["Ni", "Ni", "Au", "Ni", "Ni", "Ni", "Au", "Ni", "Ni", "Ni", "Ni", "Ni", "Sn", "Sn", "Sn", "Sn", "Sn", "Sn", "Sn", "Sn"], "fractional_positions": [[0.25, 0.59195, 0.12693], [0.75, 0.40805, 0.87307], [0.0042, 0.26385, 0.12473], [0.5042, 0.73615, 0.87527], [0.9958, 0.23615, 0.62473], [0.5042, 0.23615, 0.62473], [0.9958, 0.73615, 0.87527], [0.4958, 0.26385, 0.12473], [0.0042, 0.76385, 0.37527], [0.25, 0.09195, 0.37307], [0.4958, 0.76385, 0.37527], [0.75, 0.90805, 0.62693], [0.25, 0.93929, 0.09657], [0.25, 0.40361, 0.8592], [0.75, 0.59639, 0.1408], [0.75, 0.09639, 0.3592], [0.25, 0.90361, 0.6408], [0.25, 0.43929, 0.40343], [0.75, 0.06071, 0.90343], [0.75, 0.56071, 0.59657]]}, "structure_after_relaxing": {"cell_angstrom": [[5.2579, -0.0062, 0.0056], [-0.0085, 7.2427, -0.0249], [0.0088, -0.0285, 8.302]], "symbols": ["Ni", "Ni", "Au", "Ni", "Ni", "Ni", "Au", "Ni", "Ni", "Ni", "Ni", "Ni", "Sn", "Sn", "Sn", "Sn", "Sn", "Sn", "Sn", "Sn"], "fractional_positions": [[0.24733, 0.58449, 0.13307], [0.75267, 0.41551, 0.86693], [0.00114, 0.25164, 0.11919], [0.50119, 0.7357, 0.87642], [0.99652, 0.23891, 0.62303], [0.50363, 0.23637, 0.62187], [0.99886, 0.74836, 0.88081], [0.49881, 0.2643, 0.12358], [0.00348, 0.76109, 0.37697], [0.24691, 0.10217, 0.37385], [0.49637, 0.76363, 0.37813], [0.75309, 0.89783, 0.62615], [0.29485, 0.92633, 0.11741], [0.26217, 0.40295, 0.85274], [0.73783, 0.59705, 0.14726], [0.74347, 0.08745, 0.37164], [0.25653, 0.91255, 0.62836], [0.25336, 0.4461, 0.41291], [0.70515, 0.07367, 0.88259], [0.74664, 0.5539, 0.58709]]}, "additives_sites": "One ordered arrangement, the lowest that the learned potential PET-MAD found on relaxing candidates. It also gave the starting volume.", "unused_percentage": "Where the design's additive is \"none\", nothing is added, and the percentage beside it has no effect.", "run_times": ["search of arrangements with the learned potential PET-MAD (20 atoms): 35 s on 16 vCPUs (AMD EPYC).", "r²SCAN relaxation of the cell, 2 runs (20 atoms): 682 to 900 s each on 16 vCPUs (AMD EPYC, Intel Xeon).", "r²SCAN bands in the DFT code (20 atoms): 144 s on 16 vCPUs (Intel Xeon)."]}